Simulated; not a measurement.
{"guest": "N", "face": "Mo(111)", "about": "N on the face and between the atoms under it. That bears on whether it gathers at the face of a growing film of Mo, or is buried in it. The face was cut from the crystal with a = 3.15 Å.", "coverage": "3 N atoms in the cell, or 5.8 on each nm². One goes under the face while the others stay on their sites.", "method": "Plane-wave PAW DFT in VASP 6.6.1, with its usual datasets at 450 eV. rev-vdW-DF2 made the structures, from the proposals of the learned potential PET-MAD. RPBE, BEEF-vdW and r²SCAN+rVV10 are single points on those, with all lengths scaled to each one's own lattice. The face is an ideal one, in a small cell with no other defect, and energies are electronic unless they say otherwise. The slab is Mo36, 9.7 Å thick with its lowest 9 atoms held, in a cell of 0.52 nm² by 23.5 Å. Its k-mesh is 3×3 for structures and 5×5 for energies, which are extrapolated from a Gaussian smearing of 0.2 eV, and have a dipole correction. The slab's runs have no spin, and each state was tested for a magnet from one start in rev-vdW-DF2. As the clean slab relaxed, an atom moved by 0.34 Å from the ideal cut. Against rev-vdW-DF2's, lengths are +0.9% in RPBE, +0.6% in BEEF-vdW, +0.0% in r²SCAN+rVV10. A depth is measured from the surface that a ball of radius 4 Å traces as it rolls over the film's nuclei. An atom is on the face where that is negative, shallow down to 2.15 Å, and deep from there to 4.3 Å.", "search": "PET-MAD relaxed 64 layers on the lone atom's sites, and DFT 3 of them. The layer is the lowest whose atoms all stay apart and on the face. The atom that goes under is PET-MAD's most weakly bound, among those whose removal moves no other by over 0.9 Å, if there are any. PET-MAD relaxed 347 starts of that atom, on the face and under it, and found 31 minima that leave the other atoms on their sites. DFT relaxed the lowest few of each zone, and also started in up to three shallow holes where PET-MAD has no minimum. A zone's state is the lowest that ended there. Any structure in which whole planes of the film had slid was set aside, even if lower, since these values are for the unfaulted film. PET-MAD then tried 96 bands between near minima, and 48 pushes of the atom. A top is the highest saddle that DFT converged on the lowest route that was found between two states, and was followed down on both sides. A route may begin at any site on the face whose depth is less than −0.8 Å, since moves along the face are taken to be easier. A lower state or route may exist, and a hop this near the face needn't have the bulk's barrier. Last, as a test, each buried state with a film atom over 0.6 Å off its clean site was shaken at random, by about 0.08 Å an atom, and relaxed again. One such shake can miss an unstable state.", "known_errors": ["Our check against measurements, mostly quoted ones, had only lone atoms in pure metals, with no halogen and only two on a lattice site. It added the interstitials' zero-point energies. For the deepest H's energy against the enthalpy of solution in the bulk, in 14 cases (H), rev-vdW-DF2 was off by a mean 0.11 eV (24% of their mean size), and by 21% in the changes between them, which met our mark. The first figure is 42% in RPBE, 52% in BEEF-vdW and 23% in r²SCAN+rVV10. For the face's state against the deepest, beside the enthalpy of segregation, in 15 cases (C, S, Si and H), rev-vdW-DF2 was off by a mean 0.29 eV (23% of their mean size), and by 56% in the changes between them, which missed our mark. The first figure is 25% in RPBE, 25% in BEEF-vdW and 30% in r²SCAN+rVV10. Those on a lattice site were off by 0.70 eV (50%) and 0.75 eV (79%), against measurements that we had marked beforehand as weak.", "For the barriers against measured ones, most of which are of diffusion in the bulk and were set beside the inner hop's, in 15 cases (C, H, N and O), rev-vdW-DF2 was off by a mean 0.24 eV (18% of their mean size), and by 34% in the changes between them, which missed our mark. The first figure is 17% in RPBE, 19% in BEEF-vdW and 19% in r²SCAN+rVV10.", "In random samples, the differences between a case's states and tops moved by a mean 0.01 eV (1% of their mean size) and at most 0.10 eV, in 174 cases, with two more k-points each way in rev-vdW-DF2. Lone atoms' formation energies then moved by a mean 0.01 eV (1% of their mean size) and at most 0.14 eV, in 171 cases. The Bader charges' grid wasn't tested.", "Our DFT code, a second code with its own datasets, differed on the energies between states and tops by a mean 0.02 eV (1% of their mean size) and at most 0.14 eV, in 122 cases, and in r²SCAN+rVV10 by a mean 0.02 eV (1% of their mean size) and at most 0.15 eV, in 122 cases. It didn't repeat the formation energies.", "On lattice sites, a larger slab moved those differences in rev-vdW-DF2 by a mean 0.11 eV (13% of their mean size) and at most 0.53 eV, in 18 cases, and the formation energies by a mean 0.09 eV (5% of their mean size) and at most 0.59 eV, in 20 cases.", "Between the atoms, a larger slab moved those differences in rev-vdW-DF2 by a mean 0.08 eV (4% of their mean size) and at most 0.37 eV, in 9 cases, and the formation energies by a mean 0.05 eV (4% of their mean size) and at most 0.20 eV, in 9 cases.", "With three times the starts, on the same potential, 1 of 119 states and 1 of 15 tops were new or over 0.05 eV lower."], "states": {"on the face": {"mean_formation_energy_eV": {"from": "NH3 less 3/2 H2, in the gas", "rev-vdW-DF2": -0.8, "RPBE": -0.33, "BEEF-vdW": -0.61, "r²SCAN+rVV10": -0.72, "range": "0.47 eV, 76% of their mean size", "signs": "agree"}, "in_rev-vdW-DF2": {"depth_Å": -0.95, "height_over_the_clean_face's_outermost_atoms_Å": 0.38, "nearest_neighbours_Å": {"Mo": [1.96, 2.14, 2.24, 2.25]}, "nearest_other_guest_Å": 4.45, "bader_charge_e": -1.28, "largest_move_of_a_film_atom_Å": 0.21, "strain_energy_of_the_film_without_its_guests_on_the_structures_mesh_eV": 0.62, "wavenumbers_cm-1": "286 370 569", "it_and_its_neighbours_Å": "N 0.00 0.00 0.38; Mo 1.60 0.00 -0.75; Mo -1.06 0.00 -1.48; Mo 0.12 2.22 0.14; Mo 0.12 -2.23 0.14; N -3.86 -2.23 0.38; N -3.86 2.23 0.38"}}, "shallow": {"energy_over_that_on_the_face_eV": {"rev-vdW-DF2": 1.16, "RPBE": 1.22, "BEEF-vdW": 1.34, "r²SCAN+rVV10": 1.26, "range": "0.18 eV, 14% of their mean size", "signs": "agree"}, "in_rev-vdW-DF2": {"depth_Å": 1.79, "height_over_the_clean_face's_outermost_atoms_Å": -2.4, "nearest_neighbours_Å": {"Mo": [2.04, 2.04, 2.07, 2.14, 2.15, 2.18]}, "nearest_other_guest_Å": 3.73, "bader_charge_e": -1.41, "largest_move_of_a_film_atom_Å": 0.76, "strain_energy_of_the_film_without_its_guests_on_the_structures_mesh_eV": 2.3, "wavenumbers_cm-1": "420 518 656", "it_and_its_neighbours_Å": "N 0.00 0.00 -2.40; Mo 0.40 -1.17 -0.78; Mo -0.87 1.50 -3.48; Mo 0.52 -0.89 -4.20; Mo -0.59 1.32 -0.81; Mo 1.79 1.19 -2.40; Mo -1.99 -0.89 -2.40; N -2.19 1.37 0.45; N 1.77 -1.22 0.65"}}, "deep": {"energy_over_that_on_the_face_eV": {"rev-vdW-DF2": 1.44, "RPBE": 1.51, "BEEF-vdW": 1.6, "r²SCAN+rVV10": 1.58, "range": "0.16 eV, 10% of their mean size", "signs": "agree"}, "in_rev-vdW-DF2": {"depth_Å": 3.78, "height_over_the_clean_face's_outermost_atoms_Å": -4.23, "nearest_neighbours_Å": {"Mo": [1.96, 1.97, 2.15, 2.16, 2.16, 2.21]}, "nearest_other_guest_Å": 5.22, "bader_charge_e": -1.45, "largest_move_of_a_film_atom_Å": 0.53, "strain_energy_of_the_film_without_its_guests_on_the_structures_mesh_eV": 2.44, "wavenumbers_cm-1": "410 425 794", "it_and_its_neighbours_Å": "N 0.00 0.00 -4.23; Mo -1.54 0.00 -3.01; Mo 1.63 0.00 -5.33; Mo -1.15 0.00 -6.05; Mo 0.02 2.16 -4.21; Mo 0.02 -2.16 -4.21; Mo 1.22 0.00 -2.38; N 0.97 -2.05 0.48; N 0.97 2.05 0.48"}}}, "barriers": {"rates": "By transition-state theory for one atom, at kT/h over the highest in free energy of the top and the two states, with no tunnelling or count of equivalent paths. Only that atom vibrates, harmonically and as in rev-vdW-DF2, with modes under 50 cm⁻¹ raised to that. At a top it has the two modes across its own motion.", "°C": [200, 300, 400], "from the face to the shallow state": {"route": "PET-MAD's route has 7 saddles, of which DFT tried the highest 2.", "inward": {"barrier_eV": {"rev-vdW-DF2": 2.54, "RPBE": 2.57, "BEEF-vdW": 2.66, "r²SCAN+rVV10": 2.77, "range": "0.23 eV, 9% of their mean size"}, "rev-vdW-DF2_zero_point_change_to_the_top_eV": 0.01, "rev-vdW-DF2_prefactor_at_300_°C_per_s": "4.3e+12", "log10_rate_constant_per_s": {"rev-vdW-DF2": [-14.5, -9.7, -6.4], "RPBE": [-14.8, -10.0, -6.7], "BEEF-vdW": [-15.7, -10.8, -7.3], "r²SCAN+rVV10": [-17.0, -11.8, -8.2], "range": [2.5, 2.1, 1.8]}}, "outward": {"barrier_eV": {"rev-vdW-DF2": 1.38, "RPBE": 1.35, "BEEF-vdW": 1.32, "r²SCAN+rVV10": 1.51, "range": "0.19 eV, 14% of their mean size"}, "rev-vdW-DF2_zero_point_change_to_the_top_eV": -0.02, "rev-vdW-DF2_prefactor_at_300_°C_per_s": "7.0e+12", "log10_rate_constant_per_s": {"rev-vdW-DF2": [-1.7, 0.9, 2.7], "RPBE": [-1.4, 1.2, 2.9], "BEEF-vdW": [-1.1, 1.4, 3.1], "r²SCAN+rVV10": [-3.1, -0.3, 1.7], "range": [2.0, 1.7, 1.4]}}, "top_in_rev-vdW-DF2": {"depth_Å": 1.35, "height_over_the_clean_face's_outermost_atoms_Å": -1.85, "nearest_neighbours_Å": {"Mo": [1.93, 1.94, 1.98, 1.99]}, "nearest_other_guest_Å": 3.15, "bader_charge_e": -1.32, "largest_move_of_a_film_atom_Å": 0.44, "strain_energy_of_the_film_without_its_guests_on_the_structures_mesh_eV": 2.56, "wavenumbers_cm-1": "644 673", "it_and_its_neighbours_Å": "N 0.00 0.00 -1.85; Mo 0.15 -1.30 -0.43; Mo 1.29 1.32 -1.25; Mo -0.12 -1.16 -3.45; Mo -1.41 1.23 -2.51; N 2.36 1.32 0.54; N -1.58 -1.24 0.58"}, "minima_on_its_two_sides_in_rev-vdW-DF2": {"outer": {"is": "shallow", "depth_Å": 1.12, "eV_against_the_top_on_the_structures_mesh": -0.55}, "inner": {"is": "shallow", "depth_Å": 1.79, "eV_against_the_top_on_the_structures_mesh": -1.38}}}, "from the shallow state to the deep state": {"route": "PET-MAD's route has 3 saddles, of which DFT tried the highest 3.", "inward": {"barrier_eV": {"rev-vdW-DF2": 1.56, "RPBE": 1.5, "BEEF-vdW": 1.49, "r²SCAN+rVV10": 1.7, "range": "0.21 eV, 13% of their mean size"}, "rev-vdW-DF2_zero_point_change_to_the_top_eV": -0.02, "rev-vdW-DF2_prefactor_at_300_°C_per_s": "7.6e+12", "log10_rate_constant_per_s": {"rev-vdW-DF2": [-3.5, -0.6, 1.4], "RPBE": [-2.9, -0.1, 1.8], "BEEF-vdW": [-2.7, 0.0, 2.0], "r²SCAN+rVV10": [-5.0, -1.8, 0.4], "range": [2.3, 1.8, 1.6]}}, "outward": {"barrier_eV": {"rev-vdW-DF2": 1.27, "RPBE": 1.22, "BEEF-vdW": 1.22, "r²SCAN+rVV10": 1.38, "range": "0.16 eV, 13% of their mean size"}, "rev-vdW-DF2_zero_point_change_to_the_top_eV": -0.03, "rev-vdW-DF2_prefactor_at_300_°C_per_s": "7.2e+12", "log10_rate_constant_per_s": {"rev-vdW-DF2": [-0.4, 1.9, 3.6], "RPBE": [0.2, 2.4, 4.0], "BEEF-vdW": [0.1, 2.3, 3.9], "r²SCAN+rVV10": [-1.6, 1.0, 2.8], "range": [1.8, 1.4, 1.2]}}, "top_in_rev-vdW-DF2": {"depth_Å": 3.3, "height_over_the_clean_face's_outermost_atoms_Å": -3.69, "nearest_neighbours_Å": {"Mo": [1.95, 1.95, 1.98, 2.01]}, "nearest_other_guest_Å": 4.49, "bader_charge_e": -1.34, "largest_move_of_a_film_atom_Å": 0.45, "strain_energy_of_the_film_without_its_guests_on_the_structures_mesh_eV": 2.27, "wavenumbers_cm-1": "544 658", "it_and_its_neighbours_Å": "N 0.00 0.00 -3.69; Mo -0.50 -1.78 -4.31; Mo 0.96 0.75 -2.17; Mo 1.04 0.61 -5.26; Mo -1.83 0.62 -3.15; N 0.64 -1.41 0.52; N 0.63 2.76 0.54"}, "minima_on_its_two_sides_in_rev-vdW-DF2": {"outer": {"is": "deep", "depth_Å": 2.8, "eV_against_the_top_on_the_structures_mesh": -0.83}, "inner": {"is": "deep", "depth_Å": 3.78, "eV_against_the_top_on_the_structures_mesh": -1.3}}}}, "run_times": ["rev-vdW-DF2 single points on a crystal at several volumes in VASP (1 atoms): 353 s on 16 vCPUs (AMD EPYC).", "RPBE single points on a crystal at several volumes in VASP (1 atoms): 25 s on 16 vCPUs (AMD EPYC).", "BEEF-vdW single points on a crystal at several volumes in VASP (1 atoms): 420 s on 16 vCPUs (AMD EPYC).", "r²SCAN+rVV10 single points on a crystal at several volumes in VASP (1 atoms): 94 s on 16 vCPUs (AMD EPYC).", "a search with the learned potential PET-MAD, 9 runs (36 to 39 atoms): 17 to 1,417 s each on 16 vCPUs (AMD EPYC, Intel Xeon).", "rev-vdW-DF2 relaxation of a slab in VASP, with the learned potential PET-MAD choosing the steps, 21 runs (36 to 39 atoms): 407 to 1,958 s each on 16 vCPUs (AMD EPYC, Intel Xeon).", "rev-vdW-DF2 single point on a slab in VASP, with Bader's charges by critic2, 8 runs (36 to 39 atoms): 453 to 716 s each on 16 vCPUs (AMD EPYC, Intel Xeon).", "RPBE, BEEF-vdW and r²SCAN+rVV10 single points on a slab in VASP, 6 runs (36 to 39 atoms): 1,402 to 3,565 s each on 16 vCPUs (AMD EPYC, Intel Xeon).", "rev-vdW-DF2 test for spin in VASP (36 atoms): 1,509 s on 16 vCPUs (AMD EPYC).", "rev-vdW-DF2 test for spin, force constants of a guest, and single point without it in VASP, 6 runs (39 atoms): 1,607 to 9,191 s each on 16 vCPUs (AMD EPYC, Intel Xeon).", "rev-vdW-DF2 search for a saddle in VASP, with the learned potential PET-MAD choosing the steps, 5 runs (39 atoms): 757 to 1,835 s each on 16 vCPUs (AMD EPYC, Intel Xeon).", "rev-vdW-DF2 band between two minima in VASP, with the learned potential PET-MAD choosing the steps, 2 runs (39 atoms): 1,294 to 4,077 s each on 32 vCPUs (AMD EPYC, Intel Xeon).", "rev-vdW-DF2 relaxations from a saddle's two sides in VASP, with the learned potential PET-MAD choosing the steps, 2 runs (39 atoms): 2,120 to 4,854 s each on 16 vCPUs (AMD EPYC).", "rev-vdW-DF2 relaxation of a molecule, and its single points in four functionals, in VASP, 2 runs (2 to 4 atoms): 132 to 197 s each on 16 vCPUs (AMD EPYC, Intel Xeon)."]}